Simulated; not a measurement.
{"formula": "Fr2TlFeO4", "space_group": "I-4", "property": "magnetic ordering temperature, exchange couplings and magnons", "method": {"name": "r²SCAN linear response, with a classical Monte Carlo", "program": "The DFT code and UppASD 6.0.2", "known_error": "On insulators it came within a fifth of the measured ordering temperature for 10 of 16 in our first test, but within a quarter for only 3 of 11 in a second, where it gave 0.5 to 5 times the measured one."}, "notes": ["The spins are turned slightly, with all the electrons free to relax, and the energy is mapped on E = −Σ J e·e over pairs of unit vectors, so a positive J favours parallel spins.", "The magnons are from linear spin-wave theory without anisotropy.", "The response is on a k-mesh of 64 points, with 172 empty bands and a smearing of 0.05 eV.", "The response leaves out the U with which the crystal was relaxed.", "The Curie–Weiss temperature is much rougher than an ordering temperature, and can have the wrong sign where couplings compete.", "A coupling's neighbours are the number of such pairs that an atom of its first site has, on average.", "With the same couplings, quantum spins S would have mean-field and Curie–Weiss temperatures (S + 1)/S times as large as these classical ones.", "For Cr, Mn, Fe and Ni, r²SCAN's couplings are about 1.1 to 1.7 times too strong (judging by Alaei et al., arXiv:2504.15764). Classical spins order too low, which partly hides that in the temperature.", "The values leave out spin–orbit coupling.", "The remaining notes are on the crystal's structure and ground state.", "Nearly all the compounds of Fr from which the hull is built are copies of like elements' compounds, so a missing competing phase is likelier than usual.", "In our tests on oxides, the gap in r²SCAN with a U missed measured ones by 0.5 eV on average, and was about as often too wide as too narrow.", "r²SCAN+U can choose the wrong magnetic order, or give one to a crystal that really has none."], "caution": "Some of these results are doubtful; see the notes after them.", "structure": {"cell": {"a": 6.358, "c": 8.384}, "sites": [["Fr", "2a", 0, 0, 0], ["Fr", "2c", 0, 0.5, 0.25], ["Tl", "2b", 0, 0, 0.5], ["Fe", "2d", 0, 0.5, 0.75], ["O", "8g", 0.1063, 0.2729, 0.6305]], "relaxed_in": "r²SCAN+U (U = 2.5 eV on Fe)", "starting_structure": "a guess, made by putting other elements into another crystal's structure, with its cell estimated from like compounds, by learned potentials and a fit to DFT's volumes"}, "values": {"neel_temperature_K": 81, "mean_field_temperature_K": 121, "curie_weiss_temperature_K": -229, "model_keeps_the_order": true, "magnon_bandwidth_meV": 19, "fastest_magnon_speed_km_per_s": 12, "slowest_magnon_speed_km_per_s": 5.4, "mean_spins_with_what_they_induce_μB": {"Fe": 4.9}, "chief_couplings": [{"pair": "Fe–Fe", "distance_Å": 6.15, "neighbours": 8, "spins": "opposed", "J_meV": -5.67}, {"pair": "Fe–Fe", "distance_Å": 6.36, "neighbours": 4, "spins": "parallel", "J_meV": -3.43}, {"pair": "Fe–Fe", "distance_Å": 8.99, "neighbours": 4, "spins": "parallel", "J_meV": -0.08}]}, "ground_state": {"method": "r²SCAN+U", "program": "dft", "energy_above_hull_meV_per_atom": 32, "magnetic_order": "antiferromagnetic"}, "notes_on_the_results": {"notes": ["In this calculation it is an insulator. The moment on O (0.14 μB) counts as induced, and not as a spin.", "All of one atom's couplings add up to: Fe +31.4 meV. In such a sum each counts as positive where it favours this order. The model fades them out between 7 and 14 Å, and each sum is of the faded ones, though the chief couplings are given whole. In the model, parallel spins lie 45 meV per spin above this order, with the structure held.", "In the model this order is stable against every small turn, so no spiral, canting or other order lies lower.", "Couplings that oppose this order cancel 31% of those that favour it. The Monte Carlo's figure is sensitive to errors in that share.", "In our tests this response put near neighbours' couplings up to about 4 meV too far in favour of the order that it started from. With couplings as weak as these, that can decide whether the order is stable, and raise its temperature and its magnons' energies and speeds."]}, "run_times": {"this_property": ["r²SCAN single point (16 atoms, 54 k-points, spin-polarised, light settings): 35 s on 4 vCPUs (Intel Xeon).", "r²SCAN single point with exchange couplings (16 atoms, 64 k-points, spin-polarised): 3.2 min on 16 vCPUs (Intel Xeon).", "UppASD, classical Heisenberg Monte Carlo temperature scan with the model's ground state and spin waves (2 spins and 62 couplings per cell, supercells of some thousands of spins): 23 s on 16 vCPUs (AMD EPYC).", "Together these used 60 vCPU-minutes."]}}